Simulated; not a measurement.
{"fragment": "CH3CHCO", "formula": "C3H4O", "face": "Co(0001)", "about": "Part of a network of reactions for the thermal atomic layer deposition of Co on itself. The slab was cut from the crystal at rev-vdW-DF2's lattice (a = 2.478, c = 4.003 Å), and is 6.0 Å thick, with its lowest 50% of atoms held. It's a magnet in rev-vdW-DF2, with up to 1.7 μB on an atom, and the learned potentials that proposed its structures take no spin. In rev-vdW-DF2's tests of this slab with Cl, CO and an adatom, a finer k-mesh than the energies' moved an energy of adsorption by up to 0.02 eV (1.2%), a wider cell (where the site was the same) by 0.01 eV (0.7%), and more held layers by 0.02 eV (0.9%), where the percentages are of those energies' mean size. r²SCAN+rVV10 makes the clean slab a stronger magnet than rev-vdW-DF2 does (1.80 μB an atom against 1.67), and can stand apart on it: counted from CH₄ and H₂, it puts a C atom 0.67 eV higher, against at most 0.13 on the pure metals without spin.", "method": "Plane-wave PAW DFT. rev-vdW-DF2 made the structures and vibrations, from starts that learned potentials proposed, and r²SCAN+rVV10, optB88-vdW and RPBE are single points on those structures. optB88-vdW is close kin to rev-vdW-DF2, so their agreement shows little, and RPBE has no dispersion, so it binds large fragments too weakly. A star marks what is adsorbed. Each fragment is alone in its cell on a clean face, where a film that grows is crowded and rough. Energies are electronic, with no zero-point energy unless they say so. The slab is Co64, with its lowest 32 atoms held, in a cell of 0.85 nm² by 22.5 Å, with a dipole correction. Its k-mesh is 2×2 shifted for structures and 3×3 shifted for energies, which are extrapolated from a Gaussian smearing of 0.2 eV. Each energy had a search for lower electronic states. rev-vdW-DF2's also tested for a magnet, and the other methods have spin only where it found one. Free molecules and solids were relaxed in rev-vdW-DF2 too, in cells and meshes of their own, and each method has one cutoff for them and the slab. Atoms count as bonded within 1.22 times the sum of their covalent radii plus 0.1 Å, and hollows of different stacking aren't told apart. Wavenumbers are with the slab held still, so by the reduced mass the stretch of a bond to one of its atoms is too low, by up to about half where that atom is much the lighter.", "search": "The learned potential PET-MAD relaxed 112 starts, which were made by docking it at random sites. It then tried 64 changes to the lowest. Another learned potential relaxed 144 more starts. DFT relaxed 5 of the proposed structures.", "known_errors": ["Against 9 binding energies of H, O and small molecules on Ru, Rh and Ir, derived from measurements, the mean absolute error was 0.33 eV (29% of the mean size) in rev-vdW-DF2, 0.49 (43%) in r²SCAN+rVV10, 0.33 (29%) in optB88-vdW and 0.29 (25%) in RPBE. In rev-vdW-DF2, all of them were too strong. RPBE's error is mostly that of NH₃ and two alkanes, which it binds too weakly or not at all. In rev-vdW-DF2, 7 differences between them of over 0.2 eV (0.61 on average) were 25% off, and 100% had the right sign. So rev-vdW-DF2 missed our pass mark (0.2 eV and 25%, with differences under 50% off and 85% right in sign). Trends between faces are barely tested. No measured case had a halogen, a precursor or a large ligand, or was on Mo or a compound.", "A random 75 early fragments were searched again, about three times as hard and from another seed. In rev-vdW-DF2 that found a state over 0.1 eV lower (3% of a mean formation energy) in 6 of them, by at most 0.8 eV. The larger ones among them had had about 50 to 65 starts on PET-MAD, where later ones have 112."], "first_starts_that_became_something_else_on_PET-MAD": {"CH3CCO* + H*": 4, "CH3C* + CO* + H*": 1}, "adsorption_energy_eV": {"reaction": "CH3CHCO(g) → CH3CHCO*", "rev-vdW-DF2": -1.63, "r²SCAN+rVV10": -1.66, "optB88-vdW": -1.56, "RPBE": -0.4, "range": "1.26 eV, 96% of their mean size (0.10 eV without RPBE)", "signs": "agree"}, "formation_energy_eV": {"reaction": "3 CH4(g) + H2O(g) → CH3CHCO* + 5 H2(g)", "rev-vdW-DF2": 2.89, "r²SCAN+rVV10": 3.39, "optB88-vdW": 2.87, "RPBE": 4.32, "range": "1.45 eV, 43% of their mean size (0.52 eV without RPBE)", "signs": "agree"}, "desorption": {"about": "Whole, by detailed balance with an ideal gas, assuming that every collision sticks with no barrier, on 15 sites a nm². It may react sooner. The adsorbate's atoms vibrate harmonically on a rigid slab, with imaginary modes and those under 50 cm⁻¹ raised to that, which understates the entropy of what is loosely bound.", "°C": [200, 300, 400], "rev-vdW-DF2_zero_point_change_on_adsorbing_eV": 0.0, "free_energy_of_adsorption_at_10_Pa_eV": {"rev-vdW-DF2": [-0.28, 0.0, 0.27], "r²SCAN+rVV10": [-0.31, -0.03, 0.24], "optB88-vdW": [-0.22, 0.06, 0.34]}, "log10_rate_constant_per_s": {"rev-vdW-DF2": [1.0, 4.0, 6.0], "r²SCAN+rVV10": [0.7, 3.7, 5.8], "optB88-vdW": [1.7, 4.5, 6.5], "range": [1.0, 0.8, 0.7]}, "unbound_at_this_structure_or_too_weakly_bound_for_a_rate_in": ["RPBE"]}, "in_rev-vdW-DF2": {"bonded": "C to 1 Co; C to 3 Co; O to 1 Co", "bonds_to_the_slab_Å": {"C5–Co(s)": [2.12], "C7–Co(s)": [1.92, 2.08, 2.31], "O8–Co(s)": [1.96]}, "own_bonds_Å": {"C1–H2": 1.1, "C1–H3": 1.1, "C1–H4": 1.1, "C1–C5": 1.51, "C5–H6": 1.12, "C5–C7": 1.44, "C7–O8": 1.29}, "bader_charge_e": -0.68, "bader_charges_e": {"C1": 0.04, "H2": 0.02, "H3": 0.01, "H4": 0.02, "C5": -0.16, "H6": -0.0, "C7": 0.43, "O8": -1.03}, "work_function_eV": {"clean": 5.21, "with_it": 4.88}, "d_band_centre_of_the_bonded_atoms_when_clean_eV": -1.39, "moment_of_the_cell_μB": {"clean": 106.89, "with_it": 105.51}, "largest_move_of_a_slab_atom_Å": 0.12, "wavenumbers_cm-1": "71 117 162 167 188 249 289 329 448 655 805 885 974 1018 1095 1267 1339 1356 1419 1430 2719 2925 2991 3023", "poses_and_their_eV_above_it_on_the_structures_mesh": [["C to 1 Co; C to 3 Co; O to 1 Co", 0.0], ["C to 1 Co; C to 3 Co; O to 2 Co", 0.06], ["C to 1 Co; C to 3 Co; O to 1 Co", 0.1]], "structure_Å": "C1 0.00 0.00 3.09; H2 0.52 -0.03 4.06; H3 -0.73 -0.83 3.06; H4 -0.55 0.95 3.03; C5 0.99 -0.12 1.95; H6 1.56 -1.09 1.98; C7 1.80 0.99 1.52; O8 1.73 2.20 1.98; Co(s) 0.40 0.57 0.04; Co(s) 2.94 0.63 0.02; Co(s) 1.66 2.82 0.12"}, "run_times": ["a search for a fragment's poses with the learned potential PET-MAD (72 atoms): 506 s on 16 vCPUs (AMD EPYC).", "relaxations with a learned potential, and not DFT (72 atoms): 21 s on one shared H100.", "rev-vdW-DF2 relaxation of a slab, 6 runs (64 to 72 atoms): 82 to 772 s each on 16 vCPUs (AMD EPYC, Intel Xeon).", "rev-vdW-DF2 single point on a slab, with a search for lower electronic states, 4 runs (64 to 72 atoms): 138 to 298 s each on 16 vCPUs (AMD EPYC, Intel Xeon).", "r²SCAN+rVV10 single point on a slab, with a search for lower electronic states, 2 runs (64 to 72 atoms): 241 to 256 s each on 16 vCPUs (AMD EPYC).", "optB88-vdW single point on a slab, with a search for lower electronic states, 2 runs (64 to 72 atoms): 225 to 277 s each on 16 vCPUs (AMD EPYC, Intel Xeon).", "RPBE single point on a slab, with a search for lower electronic states, 2 runs (64 to 72 atoms): 124 to 140 s each on 16 vCPUs (AMD EPYC).", "rev-vdW-DF2 force constants of an adsorbate by finite differences in the DFT code, 2 runs (72 atoms): 892 to 1,015 s each on 16 vCPUs (AMD EPYC)."]}